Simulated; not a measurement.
{"formula": "RbC8", "space_group": "Fddd", "property": "relaxed structure and ground state", "method": {"name": "MS2", "program": "VASP 6.6.1", "in_general": "The crystal is relaxed with density functional theory in VASP, a plane-wave PAW code, using MS2, a meta-GGA functional, with spin. DFT starts from a learned potential's guess (PET-MAD or PET-OMat) where that lies near the starting structure, and from the starting structure too where the guess goes far. A few collinear magnetic orders are tried wherever a moment survives, and the relaxation keeps the starting symmetry unless such an order lowers it. All this is at 0 K, for perfectly ordered crystals, without zero-point energy, spin–orbit coupling, a Hubbard U or long-range dispersion forces. VASP gives the energies, forces and stresses, and our own optimiser moves the atoms and the cell, with the stress corrected for the finite cutoff. In our tests, runs on one structure settled in states up to 0.17 eV per atom apart, and volumes were up to 8% too small."}, "values": {"volume_Å3_per_atom": 13.38, "density_g_per_cm3": 2.5, "formation_energy_eV_per_atom": -0.031, "band_gap_eV": 0.0, "magnetic_order": "none"}, "structure": {"origin_choice": 2, "cell": {"a": 4.94, "b": 8.556, "c": 22.8}, "sites": [["Rb", "8a", 0.125, 0.125, 0.125], ["C", "32h", 0.1251, 0.2917, 0], ["C", "32h", 0.125, 0.2917, 0.5011]], "relaxed_in": "MS2", "starting_structure": "a calculated one from the Alexandria database", "before_relaxation": {"space_group": "Fddd", "origin_choice": 2, "cell": {"a": 4.96, "b": 8.593, "c": 22.802}, "sites": [["Rb", "8a", 0.125, 0.125, 0.125], ["C", "32h", 0.125, 0.2916, 0], ["C", "32h", 0.1249, 0.2917, 0.501]]}}, "notes_on_the_results": {"notes": ["Relaxed RbC₈: space group Fddd, 18 atoms in the primitive cell, 13.38 Å³ per atom, 2.50 g/cm³", "Neighbours: Rb has 12 C (8 at 3.19 and 4 at 3.21 Å). C1 has 3 C (1 at 1.42 and 2 at 1.43 Å) and 2 Rb at 3.19 Å. C2 has 3 C at 1.43 Å and 1 Rb at 3.21 Å.", "Formation energy: −0.031 eV per atom, from bcc Rb (space group Im-3m) and graphite (space group P6_3/mmc).", "Magnetism: no moments survive from a start with parallel spins.", "Band gap (MS2): none, so it is a metal. The density of states at the Fermi level, averaged over about 0.1 eV, is 0.20 per eV per atom."]}, "run_times": {"this_calculation": ["The learned potential PET-MAD, first guess at the structure, which DFT may not use (18 atoms): 13 s on 4 vCPUs (AMD EPYC).", "VASP, MS2 single point (18 atoms, 30 k-points, spin-polarised, light settings): 6.9 min on 4 vCPUs (AMD EPYC).", "VASP, MS2 single point (18 atoms, 225 k-points): 4.6 min on 16 vCPUs (Intel Xeon).", "The learned potential PET-OMat, finite-difference Hessian to precondition DFT's relaxation, 2 runs (18 atoms): 9 to 11 s each on 4 vCPUs (AMD EPYC).", "VASP, MS2 relaxation, 2 runs (18 atoms, 4 steps): 8.5 min (96 k-points) and 12 min (225 k-points) on 16 vCPUs.", "VASP, MS2 single point with band energies (18 atoms, 225 k-points, bands at 96 k-points): 6.8 min on 16 vCPUs (AMD EPYC).", "Together these used 9.1 vCPU-hours."]}}